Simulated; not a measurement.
{"formula": "La3CuSiS7", "space_group": "P6_3", "property": "point defect", "of": {"defect": "La vacancy"}, "method": {"name": "r²SCAN supercell at one k-point, searched from several starting structures in PBEsol, corrected for its size, and set against HSE06's band edges", "program": "VASP 6.6.1, with our DFT code for the band edges and the permittivity, and pydefect 0.10.1 for the correction", "known_error": "This sort of defect wasn't checked systematically, but donors' levels deeper than 0.1 eV were 0.4 eV from measured ones on average, and anion vacancies' 0.6 eV, and localised holes were up to 0.8 eV too deep; formation energies were 0.5 eV off for Schottky and Frenkel pairs, nearly all in halides, and a like calculation of neutral oxygen vacancies was 0.8 eV off."}, "notes": ["Charges from +3 to −3 were calculated, in a supercell of 48 atoms whose images lie 10.4 Å apart. There, at one mean-value k-point, away from Γ, VASP relaxed 54 defect structures with PBEsol, and then, with r²SCAN, the best at each charge that the defect held. A relaxation stops, often at its first step in the second functional, once it is predicted to gain under 4 meV more in the first or 8 meV in the second, and that gain is counted. One that runs out of steps may have up to 50 meV left. The size correction (after Kumagai and Oba) uses a static permittivity of 14.1 to 15.8 by axis.", "At a charge of −1 or above, the vacancy's holes can bond the anions around it in many ways. So further starting structures brought those anions together, or moved one towards the empty site. The most promising new structures, if any, were also relaxed in r²SCAN, and count where it finds them clearly lower. A still lower one isn't ruled out. Much of the conduction-band bottom lies on La, whose 4f levels r²SCAN misplaces, so the defect's levels are less sure than usual.", "The remaining notes are on the crystal's structure and ground state.", "r²SCAN puts Cu's and Ag's filled d levels too high, so such a compound's gap is typically 0.6 to 1.1 eV too narrow, and can close."], "caution": "Some of these results are doubtful; see the notes after them.", "values": {"host_band_gap_eV": 2.67, "stable_charges": [1, -2, -3], "further_charges_may_be_stable": true, "transition_levels": [{"charges": "+1/-2", "above_valence_band_eV": null, "below_conduction_band_eV": null}, {"charges": "-2/-3", "above_valence_band_eV": 1.41, "below_conduction_band_eV": 1.26, "kind": "hole localised at the defect"}], "formation_energy_with_fermi_level_at_valence_band_top_eV": {"+3": 2.07, "+1": 2.03, "-1": 3.9, "-2": 4.17, "-3": 5.58}, "formation_energy_with_fermi_level_in_mid_gap_eV": 1.5, "growth_for_these_energies": {"favours_the_defect": "most", "chemical_potentials_from_elements_at_0_K_eV": {"La": -6.62}, "in_equilibrium_with": ["elemental S", "solid SiS₂ from the Materials Project", "solid Cu₃SiS₄ from Alexandria"]}, "opposite_growth": {"chemical_potentials_from_elements_at_0_K_eV": {"La": -3.99}, "in_equilibrium_with": ["elemental Si", "solid Cu₄Si from our own calculations", "solid La₂S₃ from the Materials Project"], "adds_to_formation_energy_eV": 2.63}, "unpaired_electrons": {"+1": 0, "-2": 1, "-3": 0}, "capture_of_a_carrier": {"charge_before": -2, "captures": "electron", "zero_phonon_line_eV": 1.26, "relaxation_energy_eV": 0.38, "mean_phonon_energy_meV": 22, "huang_rhys_factor": 17.1, "classical_barrier_to_nonradiative_capture_eV": 0.5, "emission_peak_if_radiative_eV": 0.88, "emission_width_at_300_K_eV": 0.34}}, "structure": {"cell": {"a": 10.358, "c": 5.851}, "sites": [["La", "6c", 0.1233, 0.3568, 0], ["Cu", "2a", 0, 0, 0.0223], ["Si", "2b", "1/3", "2/3", 0.4138], ["S", "2b", "1/3", "2/3", 0.7732], ["S", "6c", 0.0843, 0.2466, 0.5135], ["S", "6c", 0.1161, 0.5899, 0.2752]], "relaxed_in": "r²SCAN", "starting_structure": "a calculated one from the Materials Project"}, "ground_state": {"method": "r²SCAN", "program": "our DFT code", "energy_above_hull_meV_per_atom": 0, "magnetic_order": "none"}, "notes_on_the_results": {"notes": ["Aligned by the mean electrostatic potential, HSE06's valence-band top lies 0.49 eV below r²SCAN's, and its conduction-band bottom 0.14 eV above r²SCAN's, whose gap is 2.04 eV with the supercell's settings. Unless it is said below, a deep level stays put while those edges move, so its depth changes by that edge's shift.", "The level (+1/−2) isn't settled, since if the localised hole comes out too deep, it comes out too near the valence band. The crossing (+1/−3) doesn't depend on that, and lies 0.89 eV above the valence-band top. At the level (−2/−3) the hole is localised on a single Cu (one with 3 S neighbours). Its energy is taken from the orbital that it empties, in the distorted cell with that orbital filled, since r²SCAN would spread it out, and moves with the valence-band top from r²SCAN to HSE06. It isn't clear whether one of its orbitals shifts with a band edge from r²SCAN to HSE06, which leaves its deepest level unsettled.", "At a charge of −3, its 8 nearest S (at first 2.88 to 3.17 Å away) move by up to 0.2 Å outwards, and its nearest Cu (at first 3.25 Å away) moves about 0.05 Å inwards. At a charge of +1, one S atom nearby moves 2.0 Å towards the site, and then has 2 S at 2.07 to 2.13 Å. At a charge of −2 the defect has the localised hole. 61% of its orbital is on one Cu, with 25% in all on three S nearby. The Cu's 3 bonds to S, of 2.24 to 2.29 Å, change by between −0.04 and +0.04 Å.", "At a charge of +3 it or the atoms near it can rearrange, but the best such structure that was found misses being stable by 0.04 eV where it comes nearest: one S atom nearby moves 2.0 Å towards the site, and then has 2 S at 2.09 Å, and 5 atoms have between them formed 3 S–S bonds of 2.08 to 2.15 Å.", "At a charge of −2 the defect can capture an electron from the conduction-band bottom, which frees 1.26 eV. The atoms then move, by 3.3 amu^½ Å in mass-weighted distance, and give 0.38 eV to phonons, so the emission peaks at 0.88 eV. Of that relaxation, 0.14 eV is the correction for the cell's size, mostly for the ions' polarisation beyond it. The motion and its forces are only those within the cell. By the forces that set off that motion, the phonons' mean energy is 22 meV, and so the Huang–Rhys factor is 17. That makes the band 0.22 eV wide at half its height in the cold, and 0.34 eV at 300 K. The two states' parabolas cross 0.50 eV up, which is the classical barrier to capture without light. Any error in HSE06's gap passes into these energies. Stiff modes rule the phonons' mean energy, so the Huang–Rhys factor is a lower bound. In our tests in GaN, this method's emission peaks were 0.15 to 0.9 eV too low.", "By this method a hole also traps itself in the perfect crystal, by perhaps 0.19 eV, so no more than the rest of its depth binds it to the defect.", "These numbers aren't settled, and are only for information. With the Fermi level at the valence-band top, the formation energy came out at 2.11 eV at a charge of +2 and 3.37 eV at 0. Counted from the valence-band top, the runs put the level (+1/−2) at 0.71 eV.", "With the Fermi level less than 0.81 eV below the conduction-band bottom its energy is below zero, so it would form until it had pushed the Fermi level back.", "The size correction reaches 2.4 eV, so the energy at a charge of −3 is less sure. Only the nearest neighbours are listed, so longer bonds may be left out. HSE06 often makes so wide a gap too narrow, by a few tenths of an eV or, in the widest, by over 2 eV, so levels may lie further from one edge or both than is given, and one just inside the true gap may be missed. The edges' error also passes into the formation energies of charged states, and of those with a shallow or localised carrier."]}, "run_times": {"this_property": ["Our DFT code, r²SCAN single point (24 atoms, 36 k-points): 25 s on 4 vCPUs (AMD EPYC).", "Our DFT code, HSE06 single point with band energies (24 atoms, 36 k-points, bands at 2 k-points): 3.6 min on 32 vCPUs (AMD EPYC).", "Our DFT code, r²SCAN single point with band energies (24 atoms, 45 k-points, bands at 4 k-points): 33 s on 4 vCPUs (AMD EPYC).", "Our DFT code, r²SCAN DFPT Γ-point phonons, permittivity and Born charges with their ground state (24 atoms, 45 k-points, further k-points of its own for the field's response): 2.7 min on 16 vCPUs (AMD EPYC).", "pydefect, finite-size charge corrections, 65 runs: 1 to 5 s each on 4 vCPUs, summing to 2.5 min.", "Its runs, timed or not, include those on the perfect crystal, and any on an element, but not those behind its hull of competing phases."]}}